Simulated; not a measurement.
{"formula": "CaIn2ZrO6", "space_group": "R3", "property": "Pockels effect", "method": {"name": "r²SCAN perturbation theory for χ⁽²⁾, the Raman tensors, the Born charges and the vibrations at Γ, in a clamped cell at 0 K and at low optical frequency", "program": "The DFT code, with our own scripts for combining those by Veithen, Gonze and Ghosez's formula", "known_error": "In our tests on ten bulk crystals with gaps over 1.5 eV in r²SCAN, a main entry was typically 16% from the measured one and 0.6 to 1.3 times it, but three or four times off against films of AlN and GaN, and other entries were rougher."}, "notes": ["r is in Voigt's notation, with x along a and z along c. Symmetry gives the entries that aren't listed, and all change sign in the inverted crystal.", "Each largest value is over all polarisations of the light and directions of the field. The field's sense, which isn't given, is the one that makes r positive, and its parts' signs follow that.", "A field E changes the refractive index n by −n³rE/2.", "The remaining notes are on the crystal's structure and ground state.", "The gap in r²SCAN is typically 20 to 30% too narrow, by our tests."], "structure": {"cell": {"a": 5.564, "c": 14.743}, "sites": [["Ca", "3a", 0, 0, 0], ["In", "3a", 0, 0, 0.2178], ["In", "3a", 0, 0, 0.7195], ["Zr", "3a", 0, 0, 0.5087], ["O", "9b", 0.0051, 0.3155, 0.1171], ["O", "9b", 0.0658, 0.6928, 0.2772]], "relaxed_in": "r²SCAN", "starting_structure": "a calculated one from the Alexandria database"}, "values": {"largest_r_pm_per_V": 2.12, "largest_n3r_pm_per_V": 18.2, "largest_n3r_over_the_permittivity_along_the_field_pm_per_V": 1.36, "of_the_largest_r": {"light_polarised": "at θ = 68° from z and φ = −12° from x", "field": "at θ = 68° from z and φ = 33° from x", "electrons_part_pm_per_V": 0.34, "ions_part_pm_per_V": 1.78, "clamped_permittivity_along_the_field": 13.5, "vibrations_that_give_most": [{"frequency_cm-1": 237, "part_pm_per_V": 0.45, "kinetic_energy": "44% on O, 30% on Ca and 24% on In"}, {"frequency_cm-1": 409, "part_pm_per_V": 0.37, "kinetic_energy": "91% on O"}, {"frequency_cm-1": 433, "part_pm_per_V": -0.28, "kinetic_energy": "94% on O"}]}, "r_pm_per_V": {"r33": -2.09, "r11": -1.78, "r13": -0.58, "r51": -0.41, "r41": 0.41, "r22": 0.33}, "electrons_parts_pm_per_V": {"r33": 0.07, "r11": -0.44, "r13": -0.04, "r51": -0.04, "r41": 0.0, "r22": -0.25}, "ions_parts_pm_per_V": {"r33": -2.15, "r11": -1.34, "r13": -0.54, "r51": -0.37, "r41": 0.41, "r22": 0.57}, "refractive_indices_for_light_polarised": {"across c": 2.055, "along c": 1.997}}, "ground_state": {"method": "r²SCAN", "program": "dft", "energy_above_hull_meV_per_atom": 62, "magnetic_order": "none"}, "notes_on_the_results": {"notes": ["The electrons' response keeps r²SCAN's own gap, which is about 3.4 eV on its k-mesh, though a mesh can miss the band edges. The cell is clamped, as above its acoustic resonances, so the part that a piezoelectric strain adds is left out.", "The product n³r is largest for about the same light and field as r.", "The ratio of n³r to the clamped permittivity along the field is largest for about the same light and field as r."]}, "run_times": {"this_property": ["r²SCAN DFPT Raman tensors and χ⁽²⁾ with their ground state (10 atoms, 3×3×3 k-mesh, 5×5×5 k-mesh for the density and further k-points of its own for the field's response): 68 s on 16 vCPUs (Intel Xeon).", "r²SCAN DFPT Γ-point phonons, permittivity and Born charges with their ground state (10 atoms, 4×4×4 k-mesh, further k-points of its own for the field's response): 30 s on 16 vCPUs (Intel Xeon).", "Together these used 26 vCPU-minutes."]}}